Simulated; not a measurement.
{"formula": "MnNbO4", "space_group": "I-4m2", "property": "magnetic ground state among collinear orders", "method": {"name": "r²SCAN+U (U = 1.7 eV on Mn)", "program": "dft", "known_error": "On oxides and halides with a U in our tests, it told rightly whether a magnet has a net moment or is an antiferromagnet in 158 of 184, missed measured ordered moments by 0.3 μB on average, and gave an order to 10 of 11 that really have none. Its competing phases and elements may have used any of our builds. Put on one zero, their energies agreed within 0.13 meV per atom in nine of ten, but about one magnetic run in fifty ended in another state."}, "notes": ["The moments are spins alone, and a site's is that within a sphere whose radius is about 0.4 of its atom's shortest bond.", "A label such as O2 counts that element's sites, in the structure's order.", "The polarisation is averaged over about 0.1 eV."], "caution": "Some of these results are doubtful; see the notes after them.", "values": {"magnetic_order": "ferromagnetic", "kind_of_order_is_decided_in_this_method": false, "net_moment_μB_per_formula_unit": 4.0, "magnetisation_T": 0.63, "site_moments_μB": {"Mn": 3.48, "O2": -0.04}, "spin_polarisation_at_fermi_level_percent": 100, "whole_band_gap_of_the_insulating_spin_eV": 2.43, "list_of_orders": [{"order": "parallel spins", "energy_meV_per_magnetic_atom": 0}, {"order": "spins opposed in none of the Mn–Mn pairs at 3.82 Å and all at 5.74 Å", "energy_meV_per_magnetic_atom": 0.1}, {"order": "spins opposed in 1/4 of the Mn–Mn pairs at 3.82 Å and 3/4 at 5.74 Å", "energy_meV_per_magnetic_atom": 19.7}, {"order": "spins opposed in half of the Mn–Mn pairs at 3.82 Å and half at 5.74 Å", "energy_meV_per_magnetic_atom": 40}, {"order": "spins opposed in all of the Mn–Mn pairs at 3.82 Å and half at 5.74 Å", "energy_meV_per_magnetic_atom": 80}]}, "structure": {"cell": {"a": 3.822, "c": 10.136}, "sites": [["Mn", "2a", 0, 0, 0], ["Nb", "2c", 0, 0.5, 0.25], ["O", "4e", 0, 0, 0.2155], ["O", "4f", 0, 0.5, 0.049]], "relaxed_in": "r²SCAN+U (U = 1.7 eV on Mn)", "starting_structure": "a calculated one from the Materials Project"}, "ground_state": {"method": "r²SCAN+U", "program": "dft", "energy_above_hull_meV_per_atom": 72}, "notes_on_the_results": {"notes": ["By their coarse meshes of k-points, the list's energies can be several meV off.", "Another structure of this formula, one built by analogy in space group Cmmm, lies 52 meV per atom below the crystal.", "The magnetic order is undecided, since the lowest states are too close to rank with confidence. One of them has opposed spins and no net moment, and the values are for another. The pairs that O bridges at over 140° are Mn–O–Mn at 3.82 Å (151°).", "This is the lowest state found from five collinear starts. The list's distances and energies, per Mn, are from rougher runs with fewer k-points, on the structure relaxed from parallel spins. With the full k-points, and relaxed only where that promised a gain, the best other state lies 0.1 meV per Mn higher. The gap depends on the order: in r²SCAN+U and on the same k-points, another state, with opposed spins and no net moment, has a gap of 0.20 eV.", "The Mn ions lie on a symmetry axis and, by a rough count from the net moment, may have their d level partly filled, and no run started from a Jahn–Teller distortion that alternates from ion to ion. So r²SCAN+U could have missed a gap that needs such a distortion, or an order of the orbitals or charges.", "The electrons with a U may settle in several states, and this is the lowest that a search found in this cell.", "It is a half-metal, with its gap in the minority spin.", "The crystal comes out as a metal with its U, which suits insulators: a U favours moments, and an order of charges or orbitals that would open a gap can be missed."]}}